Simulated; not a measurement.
{"material": "amorphous SiO₂/largely crystalline HfO₂ with an oxide layer of 75% Ti and 25% Ta", "family": "dipole layers between amorphous silica and largely crystalline hafnia", "design": {"dopant": "Ti", "codopant": "Ta", "share": 25}, "added_cations_1e14_per_cm2": {"Ta": 1.81, "Ti": 5.44}, "method": "Learned potentials made this structure. NEP89 quenched the two films, and PET-MAD relaxed them, and then, with every mass set to 25 u, melted the middle of the stack at 5000 K, held it at 3200 K for 4.5 ps, cooled it to 1400 K in 9 ps and then to 100 K, and relaxed it. r²SCAN at 500 eV (PAW, Γ point, dipole correction) then relaxed it for up to 12 steps, towards 0.12 eV/Å. Atoms tagged 0 stayed where the potentials put them, and those tagged 2 moved as one body. The undoped stacks' and crystalline oxides' values were calculated beforehand in the DFT code, with the same PAW files. A threshold shift is the vacuum step of a blank, which is the same stack with a layer of HfO₂, less this stack's.", "check_against_measurements": "This method missed its check: for six elements, differences between mean shifts were 0.32 V off, where 0.25 was allowed and predicting no change gives 0.44. That supports a large change's direction, and not its size. The other quantities are unchecked. Measured with Ti alone, in other stacks: about +0.25 V for 1 nm of its oxide (Maeng et al., Applied Physics Letters 96, 082905, 2010).", "limits": "There is no silicon channel, gate metal or fixed charge, and the layer was put at the interface by hand. The potentials have no explicit long-range electrostatics. PET-MAD's energies favour large dipoles more than r²SCAN's do, so it probably exaggerates differences between layers. The slab's free faces can set its gap. The melt's height is fixed by an assumed volume for each oxide, which the added thickness mostly repeats.", "note": "This is one small glass. Its step scatters from glass to glass by 0.6 to 1.2 V, depending on the layer, so only the mean of many is a prediction. A state's shares are as the DFT code divides it among the atoms, and another division would give other shares.", "zero_of_the_shifts": "The blank only adds HfO₂ to HfO₂, which should shift nothing, yet its vacuum step lies 0.26 ± 0.05 V from that of the stack with no layer, for an unknown cause. So the zero of these shifts is unsure by about that much, and those from the blank were mostly more negative than the measured ones.", "threshold_shift_of_all_cells_V": {"mean": -0.002, "standard_error": 0.066, "cells": 128, "mean_from_the_stack_with_no_layer": 0.263}, "r2SCAN": {"vacuum_step_hafnia_less_silica_eV": -1.853, "slab_gap_eV": 3.256, "highest_filled_state_shares": {"Si": 0.0, "O": 0.94, "Hf": 0.06, "Ti": 0.0, "Ta": 0.0}, "lowest_empty_state_shares": {"Si": 0.0, "O": 0.23, "Hf": 0.03, "Ti": 0.73, "Ta": 0.01}, "threshold_shift_V": 0.587, "largest_force_left_eV_per_angstrom": 0.065, "dopants": {"Ta": {"effective_coordination_number": 6.07, "oxygen_bond_angstrom": 2.007, "share_of_its_oxygens_on_Si": 0.15, "share_of_its_oxygens_on_Hf": 0.77}, "Ti": {"effective_coordination_number": 4.7, "oxygen_bond_angstrom": 1.9, "share_of_its_oxygens_on_Si": 0.12, "share_of_its_oxygens_on_Hf": 0.67}}, "Si_O_Si_bridges": 45, "oxygens_on_one_Si": 6, "O_O_bonds": 0}, "structure_from_the_learned_potentials": {"cell_angstrom": [10.5, 10.5, 29.0], "elements": "Si O Si O O O O O O Si O O Si O O O Si O O O Si O O O Si O O O O O Si O Si Si Si Si Si Si O O O O O Si Si O O O Si O O Si O Si Si O O Si O Si O O O O Si O O O O O Si O O O O Hf O O O O Hf O O Hf O Hf Hf O O O O O Hf O Hf O Hf O Hf Hf Hf O Hf O Hf O Hf O Hf O O Hf O O Hf O Hf O O O O O O Hf Hf Hf Hf O O O O Hf O O O O O O O O O Hf O O O O Ti O O O O Ta O Ti O O Ti Ta O Ti O O O O Ti O O O Ti", "tags": "1101011001111011100000001111101011110001110010010010100110011011100100011222211212221212111121121112121222112221121122111211122112222222111122121111111111111111111111111", "positions_angstrom": [[10.215, 6.318, 11.384], [7.28, 5.822, 12.788], [9.562, 9.841, 6.423], [1.374, 8.655, 13.714], [8.583, 8.67, 5.815], [10.316, 4.725, 11.249], [4.641, 1.838, 11.778], [3.155, 3.699, 7.978], [9.185, 4.072, 5.718], [3.11, 4.63, 12.682], [3.7, 0.125, 10.008], [9.959, 2.332, 11.805], [6.537, 8.332, 9.411], [2.905, 9.26, 7.711], [5.115, 8.769, 8.828], [5.858, 3.306, 9.966], [3.624, 9.235, 9.16], [1.441, 1.63, 7.414], [7.373, 2.01, 5.898], [2.531, 6.176, 7.428], [7.741, 3.559, 6.349], [5.068, 5.57, 7.708], [2.299, 7.861, 5.488], [6.284, 1.317, 8.169], [4.223, 0.312, 11.55], [1.182, 2.943, 9.719], [7.352, 9.519, 10.164], [4.654, 4.287, 12.219], [0.923, 6.901, 10.486], [8.574, 0.166, 7.44], [7.148, 9.775, 11.762], [7.752, 3.458, 8.005], [2.84, 9.321, 13.787], [6.957, 2.522, 9.056], [5.592, 3.126, 11.583], [8.365, 1.975, 11.619], [7.122, 0.737, 6.913], [2.515, 6.272, 5.81], [0.587, 4.054, 7.434], [3.052, 10.347, 12.56], [2.371, 3.381, 18.746], [3.297, 5.603, 9.791], [2.121, 0.061, 5.51], [1.067, 1.28, 5.845], [7.459, 6.977, 11.677], [4.037, 5.784, 5.334], [10.129, 0.573, 5.511], [3.059, 8.183, 10.258], [3.575, 5.255, 8.262], [0.416, 9.106, 6.935], [2.274, 9.123, 18.105], [7.108, 8.424, 6.514], [8.796, 6.766, 10.778], [5.492, 5.781, 6.148], [1.964, 9.177, 6.385], [8.083, 0.498, 12.252], [5.55, 9.966, 11.912], [1.657, 3.068, 8.15], [7.347, 8.009, 8.073], [0.636, 3.343, 11.212], [6.326, 7.126, 10.504], [6.373, 9.893, 6.355], [2.77, 6.146, 12.156], [1.986, 3.556, 12.121], [2.522, 6.734, 10.67], [0.985, 2.749, 5.136], [1.237, 5.369, 5.262], [8.099, 1.925, 10.024], [6.233, 7.219, 5.882], [6.572, 4.59, 5.822], [0.334, 4.105, 5.833], [1.825, 1.126, 17.975], [4.287, 4.251, 19.871], [2.314, 8.148, 22.044], [0.551, 3.214, 23.859], [4.063, 7.034, 22.33], [5.809, 5.627, 21.845], [0.654, 1.588, 20.167], [4.11, 9.367, 19.772], [7.567, 0.407, 23.796], [5.792, 10.443, 19.878], [4.059, 3.218, 23.857], [0.558, 0.405, 23.802], [4.057, 1.783, 22.332], [7.466, 9.485, 19.84], [0.563, 7.031, 22.337], [9.255, 5.467, 19.71], [7.555, 3.217, 23.855], [7.683, 1.521, 20.189], [9.69, 6.42, 17.943], [0.938, 4.063, 16.785], [9.473, 1.422, 18.259], [9.305, 4.367, 23.432], [6.269, 4.495, 15.329], [6.022, 5.337, 19.769], [2.301, 0.371, 21.847], [9.209, 10.474, 19.762], [0.727, 6.288, 15.507], [7.665, 2.588, 18.45], [2.305, 4.366, 23.432], [2.282, 0.106, 19.721], [5.807, 2.898, 22.037], [0.475, 7.987, 18.435], [4.056, 5.658, 23.798], [0.553, 1.78, 22.33], [4.069, 8.466, 23.859], [9.14, 10.417, 16.339], [2.207, 6.454, 18.187], [5.808, 4.368, 23.426], [7.563, 8.467, 23.857], [5.814, 8.151, 22.035], [3.949, 7.79, 18.373], [3.935, 1.458, 20.079], [9.306, 5.627, 21.851], [2.42, 5.188, 19.807], [5.659, 6.52, 18.168], [9.316, 9.619, 23.428], [9.316, 8.148, 22.043], [0.452, 4.207, 19.846], [6.297, 6.921, 15.417], [0.478, 6.782, 20.183], [0.568, 8.464, 23.864], [0.314, 0.834, 15.898], [4.29, 2.761, 18.293], [2.425, 5.378, 16.032], [7.558, 1.783, 22.326], [5.816, 9.616, 23.427], [7.614, 6.639, 20.231], [3.91, 6.887, 16.319], [5.81, 0.374, 21.845], [7.554, 5.659, 23.804], [7.563, 7.034, 22.331], [4.06, 0.407, 23.8], [2.304, 2.895, 22.047], [9.312, 0.374, 21.84], [2.299, 5.622, 21.849], [5.907, 9.949, 14.98], [0.523, 9.453, 19.934], [3.953, 6.749, 20.165], [7.119, 2.92, 12.205], [0.557, 5.656, 23.809], [2.314, 9.616, 23.432], [0.612, 8.73, 16.315], [9.305, 2.901, 22.038], [8.861, 6.707, 15.384], [7.508, 1.097, 16.553], [9.84, 5.165, 16.384], [9.283, 3.886, 17.975], [5.9, 1.307, 18.42], [2.979, 4.72, 14.285], [10.167, 6.839, 12.925], [0.541, 2.807, 18.484], [9.118, 9.28, 14.712], [5.669, 0.463, 16.484], [5.074, 9.227, 17.227], [8.836, 4.293, 15.215], [1.683, 10.323, 16.507], [10.33, 7.846, 14.559], [6.089, 3.925, 17.982], [7.557, 5.578, 14.584], [9.358, 9.303, 18.013], [4.368, 1.661, 16.524], [2.924, 10.12, 15.229], [3.904, 4.356, 16.934], [5.407, 5.428, 16.593], [7.663, 4.113, 19.896], [7.535, 8.387, 12.506], [4.029, 8.225, 13.917], [5.144, 8.326, 15.371]]}, "structure_after_r2SCAN": {"cell_angstrom": [10.5, 10.5, 29.0], "elements": "Si O Si O O O O O O Si O O Si O O O Si O O O Si O O O Si O O O O O Si O Si Si Si Si Si Si O O O O O Si Si O O O Si O O Si O Si Si O O Si O Si O O O O Si O O O O O Si O O O O Hf O O O O Hf O O Hf O Hf Hf O O O O O Hf O Hf O Hf O Hf Hf Hf O Hf O Hf O Hf O Hf O O Hf O O Hf O Hf O O O O O O Hf Hf Hf Hf O O O O Hf O O O O O O O O O Hf O O O O Ti O O O O Ta O Ti O O Ti Ta O Ti O O O O Ti O O O Ti", "tags": "1101011001111011100000001111101011110001110010010010100110011011100100011222211212221212111121121112121222112221121122111211122112222222111122121111111111111111111111111", "positions_angstrom": [[10.251, 6.335, 11.323], [7.409, 5.797, 12.714], [9.562, 9.841, 6.423], [1.573, 8.543, 13.663], [8.583, 8.67, 5.815], [10.317, 4.745, 11.158], [4.64, 1.88, 11.776], [3.155, 3.699, 7.978], [9.185, 4.072, 5.718], [3.165, 4.654, 12.627], [3.712, 0.172, 9.971], [9.978, 2.366, 11.801], [6.555, 8.35, 9.41], [2.905, 9.26, 7.711], [5.143, 8.817, 8.829], [5.876, 3.306, 9.946], [3.644, 9.265, 9.148], [1.441, 1.63, 7.414], [7.373, 2.01, 5.898], [2.531, 6.176, 7.428], [7.741, 3.559, 6.349], [5.068, 5.57, 7.708], [2.299, 7.861, 5.488], [6.284, 1.317, 8.169], [4.262, 0.353, 11.5], [1.197, 2.933, 9.716], [7.408, 9.514, 10.157], [4.702, 4.337, 12.145], [0.971, 6.933, 10.464], [8.574, 0.166, 7.44], [7.189, 9.79, 11.747], [7.752, 3.458, 8.005], [3.021, 9.253, 13.701], [6.971, 2.514, 9.049], [5.621, 3.143, 11.556], [8.392, 1.986, 11.611], [7.122, 0.737, 6.913], [2.515, 6.272, 5.81], [0.587, 4.054, 7.434], [3.118, 10.334, 12.516], [2.665, 3.337, 18.656], [3.315, 5.618, 9.79], [2.121, 0.061, 5.51], [1.067, 1.28, 5.845], [7.505, 6.999, 11.644], [4.037, 5.784, 5.334], [10.129, 0.573, 5.511], [3.112, 8.213, 10.264], [3.575, 5.255, 8.262], [0.416, 9.106, 6.935], [2.559, 9.059, 18.025], [7.108, 8.424, 6.514], [8.85, 6.854, 10.744], [5.492, 5.781, 6.148], [1.964, 9.177, 6.385], [8.131, 0.505, 12.244], [5.598, 10.026, 11.854], [1.657, 3.068, 8.15], [7.347, 8.009, 8.073], [0.65, 3.37, 11.191], [6.353, 7.135, 10.493], [6.373, 9.893, 6.355], [2.808, 6.181, 12.152], [1.999, 3.615, 12.095], [2.566, 6.765, 10.663], [0.985, 2.749, 5.136], [1.237, 5.369, 5.262], [8.112, 1.921, 10.022], [6.233, 7.219, 5.882], [6.572, 4.59, 5.822], [0.334, 4.105, 5.833], [2.109, 1.067, 17.893], [4.576, 4.203, 19.788], [2.615, 8.075, 21.958], [0.852, 3.142, 23.773], [4.364, 6.961, 22.245], [6.109, 5.555, 21.759], [0.951, 1.524, 20.082], [4.43, 9.32, 19.653], [7.868, 0.335, 23.71], [6.104, 10.408, 19.789], [4.36, 3.146, 23.772], [0.858, 0.333, 23.716], [4.357, 1.71, 22.247], [7.765, 9.432, 19.774], [0.864, 6.958, 22.252], [9.544, 5.409, 19.626], [7.855, 3.144, 23.769], [7.963, 1.455, 20.104], [10.007, 6.351, 17.881], [1.22, 3.988, 16.713], [9.76, 1.372, 18.176], [9.606, 4.294, 23.346], [6.682, 4.42, 15.354], [6.318, 5.27, 19.675], [2.602, 0.298, 21.762], [9.512, 10.418, 19.684], [0.973, 6.226, 15.443], [7.939, 2.523, 18.371], [2.605, 4.293, 23.347], [2.585, 0.046, 19.637], [6.107, 2.826, 21.952], [0.76, 7.925, 18.364], [4.356, 5.585, 23.713], [0.853, 1.708, 22.244], [4.37, 8.394, 23.773], [9.416, 10.334, 16.273], [2.492, 6.385, 18.094], [6.108, 4.295, 23.341], [7.863, 8.394, 23.771], [6.114, 8.078, 21.95], [4.235, 7.742, 18.272], [4.227, 1.403, 19.998], [9.606, 5.554, 21.766], [2.707, 5.135, 19.724], [5.945, 6.469, 18.068], [9.616, 9.546, 23.342], [9.617, 8.076, 21.958], [0.719, 4.13, 19.742], [6.512, 6.857, 15.264], [0.794, 6.705, 20.106], [0.868, 8.391, 23.779], [0.58, 0.756, 15.811], [4.578, 2.717, 18.199], [2.679, 5.329, 15.998], [7.859, 1.71, 22.24], [6.116, 9.543, 23.342], [7.907, 6.57, 20.138], [4.167, 6.859, 16.224], [6.111, 0.301, 21.759], [7.854, 5.587, 23.719], [7.863, 6.961, 22.246], [4.36, 0.335, 23.715], [2.605, 2.822, 21.961], [9.612, 0.301, 21.755], [2.6, 5.55, 21.763], [6.126, 9.908, 14.843], [0.823, 9.393, 19.858], [4.234, 6.698, 20.068], [7.138, 2.922, 12.193], [0.858, 5.583, 23.724], [2.615, 9.544, 23.347], [0.862, 8.676, 16.256], [9.606, 2.828, 21.953], [9.067, 6.616, 15.427], [7.783, 0.993, 16.47], [10.092, 5.068, 16.287], [9.539, 3.822, 17.83], [6.184, 1.268, 18.323], [3.14, 4.683, 14.235], [10.238, 6.79, 12.894], [0.83, 2.758, 18.379], [9.321, 9.172, 14.68], [5.941, 0.397, 16.368], [5.353, 9.157, 17.083], [9.224, 4.249, 14.975], [1.944, 10.261, 16.44], [10.545, 7.751, 14.521], [6.374, 3.874, 17.927], [7.852, 5.512, 14.479], [9.638, 9.244, 17.956], [4.634, 1.596, 16.442], [3.168, 10.024, 15.152], [4.218, 4.318, 16.824], [5.699, 5.414, 16.497], [7.971, 4.044, 19.81], [7.533, 8.394, 12.503], [4.241, 8.186, 13.775], [5.372, 8.274, 15.223]]}, "run_times": ["melt and quench of 2 cells with the learned potential PET-MAD, 64 runs (169 atoms): 2,321 to 8,262 s each on 4 vCPUs (AMD EPYC, Intel Xeon).", "r²SCAN relaxation, 128 runs (169 atoms): 108 to 1,834 s each on 16 vCPUs (AMD EPYC, Intel Xeon).", "HSE06 single point, 4 runs (169 atoms): 456 to 996 s each on 16 vCPUs (AMD EPYC, Intel Xeon)."]}